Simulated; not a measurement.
{"formula": "AsTeSe2", "space_group": "P1", "property": "surface energy and band edges", "of": {"face": "(1 -1 0)", "terminations": ["half a plane of Se, with TeSe at 0.97 Å beneath it as cut", "half a plane of Se, with Te at 1.37 Å beneath it as cut"]}, "method": {"name": "r²SCAN+rVV10 on a slab, with HSE06 for the band edges that are marked so", "program": "dft", "known_error": "We haven't tested such a face's values against measurement."}, "notes": ["The surface stress is rough: in our test on one face of a metal, it went from 0.8 to 1.9 N/m with the mesh and the thickness.", "Layers, chains or molecules can stay where the learned potential left them, with forces under the limit, so the outer atoms' moves are unsure.", "The cut leaves half of one plane on each side, and a face that ends in a whole plane can have very different values.", "The cut breaks 0.9 As–Se (2.42 Å) and 0.9 Te–Se (2.56 Å) bonds per nm², for the two new faces together.", "The slab's two sides differ, so its energy and stress are their means, and any pair of numbers is in the order of the terminations.", "The slab is bare and stoichiometric. A learned potential (PET-OMat) chose its cut and starting positions, from which r²SCAN+rVV10 relaxed it, with its middle held. A reconstruction may have been missed.", "The values leave out spin–orbit coupling.", "The remaining notes are on the crystal's structure and ground state.", "Without spin–orbit coupling, a narrow gap in r²SCAN+rVV10 of a compound of Sb, Te, Hg or Tl can be too wide as well as too narrow."], "caution": "Some of these results are doubtful; see the notes after them.", "values": {"mean_surface_energy_J_per_m2": 0.21, "ionisation_energy_eV": null, "electron_affinity_eV": null, "mean_tensile_surface_stress_averaged_over_directions_N_per_m": 0.0, "outer_atoms_move_out_from_slab_middle_A": [{"Se": 0.1}, {"Se": -2.4}]}, "structure": {"cell": {"a": 4.731, "b": 6.494, "c": 9.32, "alpha": 83.84, "beta": 103.87, "gamma": 113.53}, "sites": [["As", "1a", 0, 0, 0], ["As", "1a", 0.3457, 0.4919, 0.7896], ["Te", "1a", 0.1882, 0.0903, 0.4046], ["Te", "1a", 0.127, 0.4928, 0.3755], ["Se", "1a", -0.1098, 0.4771, 0.5986], ["Se", "1a", 0.0659, 0.3917, -0.0098], ["Se", "1a", 0.5315, 0.8936, 0.8015], ["Se", "1a", 0.7211, 0.8827, 0.1993]], "relaxed_in": "r²SCAN+rVV10", "starting_structure": "a calculated one from the Alexandria database", "slab": {"atoms": 80, "thickness_A": 21.7, "surface_cell": {"a": 9.32, "b": 12.65, "gamma": 86.0}}}, "ground_state": {"method": "r²SCAN+rVV10", "program": "dft", "energy_above_hull_meV_per_atom": 67, "magnetic_order": "none"}, "notes_on_the_results": {"notes": ["Once relaxed, the slab seems to have an electric field inside, which tilts its levels from one face to the other. So its levels are unreliable, and aren't given as values.", "Relaxing forms new As–Se bonds of 2.51 Å in place of severed ones.", "It moves Se atoms by up to 2.6 Å, so the values are of a face that has rearranged, and may no longer end as it was cut.", "The slab has next to no gap, because its faces have states of their own or charge passes between them. Moments or a larger reconstruction could open a gap and lower the energy.", "Another cut of this face, which the learned potential puts about as low or lower, wasn't calculated to the end or failed a check.", "The remaining notes are on the crystal's structure and ground state.", "The crystal's relaxation moved far from the starting structure."]}, "run_times": {"this_property": ["The learned potential PET-OMat, first guess at the structure, which DFT may not use (8 atoms): 11 s on 4 vCPUs (AMD EPYC).", "The learned potential PET-OMat, screening and relaxations of candidate slabs, 2 runs (at most 128 atoms): 2.0 min (1 face) and 5.8 min (14 faces) on 16 vCPUs (AMD EPYC).", "r²SCAN+rVV10 single point, 14 runs: from 9 s (16 atoms, 30 k-points) to 7.3 min (80 atoms, 30 k-points, cell with vacuum) on 16 vCPUs, summing to 31 min.", "r²SCAN+rVV10 single point (8 atoms, 72 k-points): 32 s on 4 vCPUs (Intel Xeon).", "r²SCAN+rVV10 relaxation in a fixed cell, 4 runs (cell with vacuum): from 98 s (48 atoms, 4 k-points, 18 steps) to 5.4 min (80 atoms, 12 k-points, 10 steps) on 16 vCPUs (AMD EPYC), summing to 14 min.", "r²SCAN+rVV10 single point with band energies (80 atoms, 30 k-points, bands at 14 k-points, cell with vacuum): 5.2 min on 16 vCPUs (AMD EPYC).", "r²SCAN+rVV10 single point with band energies, 2 runs (8 atoms, bands at 1 k-point): 19 s (32 k-points) and 35 s (80 k-points) on 4 vCPUs (Intel Xeon).", "HSE06 single point with band energies (8 atoms, 80 k-points, bands at 6 k-points): 43 s on 32 vCPUs (AMD EPYC).", "HSE06 single point (48 atoms, 6 k-points, cell with vacuum): 18 min on 16 vCPUs (Intel Xeon).", "Together these used 21 vCPU-hours.", "These runs were for 3 cuts of its faces together."]}}